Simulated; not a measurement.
{"material": "amorphous Sn₄₃Ga₃₇Al₁₃Zn₇ oxide", "nominal_atomic_percent": {"Al": 4.85, "Ga": 13.81, "O": 62.69, "Sn": 16.04, "Zn": 2.61}, "how_its_cells_were_made": "The learned potential PET-MAD-S 1.6 cooled 6 melts of about 100 atoms (starting temperature 3300 to 3600 K) at 72 to 80 K/ps, with its pressure corrected to DFT's, to 45% of their starting temperature, and then to 300 K in a few ps. VASP, in r²SCAN+rVV10 without spin, then relaxed each glass's atoms and volume at 0 K. Springs kept the hot anions from pairing. So fast a quench leaves more disorder than a real glass has, and the composition may really crystallise or unmix.", "cell": "Number 4 of 6. One cell's values scatter about the glass's.", "atoms_in_the_cell": {"Al": 4, "Ga": 14, "O": 62, "Sn": 16, "Zn": 3}, "structure": {"method": "A learned potential's quench, last relaxed in r²SCAN+rVV10 by our DFT code.", "cubic_cell_side_angstrom": 10.666, "positions_angstrom": {"Al": [[2.05, 0.57, 5.35], [0.85, 4.28, 4.1], [4.66, 3.13, 8.44], [5.55, 9.8, 2.07]], "Ga": [[5.32, 5.16, 6.03], [5.13, 7.14, 10.66], [7.5, 0.17, 7.72], [9.06, 6.64, 3.85], [6.02, 4.36, 0.67], [8.21, 0.83, 3.73], [8.07, 4.0, 3.1], [4.0, 8.88, 4.7], [10.66, 10.17, 7.88], [9.0, 7.7, 6.84], [3.2, 6.14, 4.65], [2.17, 9.03, 10.13], [5.99, 6.9, 3.1], [8.84, 3.65, 5.75]], "O": [[8.34, 3.52, 7.54], [3.17, 4.05, 8.21], [6.59, 0.04, 3.28], [4.39, 3.57, 1.49], [1.27, 0.11, 3.8], [0.15, 5.8, 3.59], [9.16, 0.93, 2.11], [1.72, 7.46, 9.31], [3.59, 5.76, 10.49], [6.13, 0.68, 0.87], [6.52, 6.1, 7.06], [9.49, 7.02, 10.53], [8.26, 2.54, 4.36], [10.18, 4.55, 9.55], [1.22, 10.4, 9.19], [7.8, 4.56, 10.54], [9.66, 1.99, 10.53], [8.32, 5.78, 2.29], [5.69, 4.25, 9.38], [1.53, 3.14, 0.2], [3.83, 6.22, 6.6], [8.71, 9.81, 10.18], [8.23, 5.05, 4.73], [1.33, 0.69, 0.97], [5.38, 3.49, 6.75], [2.2, 8.58, 1.28], [3.48, 10.34, 10.16], [5.05, 5.79, 4.32], [10.24, 8.39, 8.0], [5.33, 8.51, 5.87], [0.89, 5.73, 0.95], [5.74, 6.07, 1.42], [6.71, 0.61, 6.09], [6.73, 7.0, 9.45], [5.02, 2.57, 4.24], [3.7, 10.61, 5.22], [8.94, 10.23, 4.8], [10.43, 8.32, 2.82], [9.32, 0.79, 7.81], [1.22, 5.57, 7.64], [9.66, 3.66, 2.09], [4.13, 0.27, 2.28], [0.99, 2.32, 8.24], [2.6, 2.08, 5.98], [0.88, 10.19, 6.22], [7.46, 7.68, 3.88], [2.43, 7.88, 4.43], [7.11, 1.41, 9.24], [6.84, 3.15, 1.96], [9.9, 7.61, 5.3], [6.11, 9.79, 8.61], [2.25, 4.66, 5.11], [2.85, 5.88, 2.72], [8.99, 6.12, 7.76], [1.5, 3.22, 2.83], [4.04, 2.21, 10.0], [5.95, 8.69, 0.73], [7.66, 8.87, 6.98], [4.3, 7.68, 8.95], [4.91, 8.47, 3.13], [0.02, 3.54, 5.58], [4.56, 1.39, 7.85]], "Sn": [[2.62, 4.51, 1.21], [3.06, 6.09, 8.51], [4.93, 1.55, 5.9], [10.66, 9.34, 4.52], [5.21, 0.53, 9.64], [1.3, 7.14, 2.4], [8.13, 0.78, 0.32], [2.17, 1.43, 9.91], [5.88, 7.99, 7.7], [5.2, 1.96, 2.43], [1.74, 3.69, 6.83], [7.4, 5.17, 8.66], [9.75, 2.7, 8.71], [9.53, 5.21, 0.76], [10.62, 6.54, 8.93], [0.21, 2.16, 1.63]], "Zn": [[7.03, 9.32, 5.0], [2.33, 10.3, 2.22], [7.87, 8.2, 10.55]]}}, "density": {"method": "The volume that VASP's r²SCAN+rVV10 gave after the learned potential's quench.", "known_error": "It was 4% from the measured density (root mean square) in 45 oxide glasses and dense films.", "g_per_cm3": 5.71}, "thermal_conductivity": {"method": "Calculated by the harmonic theory of Allen and Feldman, in r²SCAN+rVV10 without spin, by our plane-wave PAW DFT code. That relaxed the cell's atoms again at its volume, to 0.003 eV/Å, and found its force constants by perturbation theory, at 500 eV and Γ. They were interpolated to 4×4×4 wavevectors, with the long-ranged forces of the Born charges. A mode's diffusivity sums its couplings to the others by the heat flux, and we gave that sum's delta function a Gaussian's standard deviation of 1.1 meV, which is four spacings of the lower half of the modes. The modes have Bose–Einstein statistics, and the structure is frozen at every temperature. Anharmonicity, the long free paths of sound waves, any electrons' heat and a film's interfaces are left out.", "known_error": "It usually reads low, and it failed its check on films. For about 55 bulk oxide glasses at room temperature, it gave a median 0.8 of the measured value, and 0.65 to 1.1 for eight in ten. About a quarter of those were measured as diffusivities, which we multiplied by our own heat capacities. For 19 oxide and nitride films the median was 0.8 too, but that range was 0.5 to 1.6, and it predicted the changes between one laboratory's films no better than assuming none. In–Zn and In–Ga–Zn oxides read 0.45 to 0.75, and no oxide of Hf or Zr could be checked. Other temperatures are nearly unchecked, and the cold values can be much lower still, as Si₃N₄'s was at 100 K.", "at_300_k_w_per_m_k": 0.803, "along_x_y_and_z_at_300_k_w_per_m_k": [0.776, 0.833, 0.8], "by_temperature_w_per_m_k": {"100 K": 0.433, "150 K": 0.581, "200 K": 0.683, "250 K": 0.753, "300 K": 0.803, "400 K": 0.865, "500 K": 0.9, "600 K": 0.921}}, "dielectric_response": {"method": "Perturbation theory in r²SCAN+rVV10 by our DFT code, on a shifted 2×2×2 mesh, with the ions' part from the harmonic modes at Γ. One soft mode can dominate that part in a cell.", "known_error": "These weren't themselves checked against measurements. In 356 oxide cells both constants were a median 2% above those of a method in VASP, whose static constant erred by about 25% against measured oxides. That one was 1.6 to 1.8 times too high for five of nine films with much La or Zr, and only 0.4 to 0.6 of the four highest measured constants, those of Nb₂O₅, SrTa₂O₆, LaLuO₃ and a bismuth borate.", "electronic_dielectric_constant": 3.85, "static_dielectric_constant": 12.1, "mean_born_charges_e": {"Al": 2.8, "Ga": 3.02, "O": -2.01, "Sn": 4.01, "Zn": 2.24}}, "run_times": ["r²SCAN+rVV10 relaxation, perturbation theory with a field and Allen–Feldman sums in our DFT code (99 atoms): 502 s on 16 vCPUs (AMD EPYC)."]}